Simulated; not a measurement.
{"formula": "Ta6Nb5Au", "space_group": "Immm", "property": "relaxed structure and formation energy", "method": {"name": "r²SCAN", "program": "our DFT code", "known_error": "On alloys and other crystals with few anions or none in our tests, it missed measured formation enthalpies by 0.05 eV per atom and volumes by 1.5% on average. Its competing phases and elements may have used any of our builds. Put on one zero, their energies agreed within 0.13 meV per atom in nine of ten, but about one magnetic run in fifty ended in another state."}, "notes": ["A learned potential took the relaxation's first steps, and DFT finished it. No distortion of lower symmetry was looked for, except any that an order of spins or orbitals brings, so the crystal may be unstable against one.", "The values with spin–orbit coupling rest on a further run, with no atom moved. All the others leave it out. In our tests on six compounds, our DFT code and VASP differed by 0.01 eV per atom on average in the coupling's effect on the formation energy.", "The hull is built from a list of measured and predicted phases of these elements, in the same method. Most of those were relaxed by a learned potential and then loosely by DFT, which in a few left the potential's cell as it was.", "In our tests the cohesive energies of 22 transition metals missed by 0.4 eV per atom on average, and a compound carries its elements' errors in proportion.", "The states at the Fermi level are averaged over about 0.1 eV.", "A label such as Ta1 counts that element's sites, in the structure's order.", "The formation energy is relative to bcc Ta, bcc Nb and fcc Au.", "Our list of phases has no other structure of this formula, so none was compared."], "structure": {"cell": {"a": 4.766, "b": 9.245, "c": 9.766}, "sites": [["Ta", "4g", 0, 0.2477, 0], ["Ta", "8l", 0, 0.2528, 0.3298], ["Nb", "2b", 0, 0.5, 0.5], ["Nb", "4i", 0, 0, 0.1673], ["Nb", "4j", 0.5, 0, 0.3322], ["Au", "2c", 0.5, 0.5, 0]], "relaxed_in": "r²SCAN", "before_relaxation": {"source": "a calculated one from the Alexandria database", "space_group": "Immm", "cell": {"a": 4.761, "b": 9.318, "c": 9.834}, "sites": [["Ta", "4g", 0, 0.2488, 0], ["Ta", "8l", 0, 0.2527, 0.3301], ["Nb", "2b", 0, 0.5, 0.5], ["Nb", "4i", 0, 0, 0.1669], ["Nb", "4j", 0.5, 0, 0.3312], ["Au", "2c", 0.5, 0.5, 0]]}}, "values": {"formation_energy_eV_per_atom": -0.026, "energy_above_hull_meV_per_atom": 35, "cohesive_energy_eV_per_atom": 6.97, "band_gap_eV": 0.0, "states_at_fermi_level_per_eV_per_atom": 1.0, "unenhanced_sommerfeld_coefficient_mJ_per_K2_per_mol_of_atoms": 2.35, "density_g_per_cm3": 13.48, "volume_Å3_per_atom": 17.93, "magnetic_order": "none", "formation_energy_with_spin_orbit_eV_per_atom": -0.037, "band_gap_with_spin_orbit_eV": 0.0, "states_at_fermi_level_with_spin_orbit_per_eV_per_atom": 0.99, "dimensions_of_bonding": 3, "is_polar": false, "nearest_neighbours_Å": {"Ta–Nb": 2.78, "Ta–Au": 2.87}, "neighbours": {"Ta1": "6 Nb (2 at 2.81, 2 at 2.85 and 2 at 3.31 Å), 6 Ta (4 at 2.91 and 2 at 3.22 Å) and 2 Au at 3.33 Å", "Ta2": "7 Nb (3 at 2.78 to 2.83 and 4 at 3.30 to 3.34 Å), 6 Ta at 2.85 to 3.32 Å and 1 Au at 2.87 Å", "Nb1": "8 Ta (4 at 2.83 and 4 at 3.31 Å) and 6 Nb (4 at 2.89 and 2 at 3.24 Å)", "Nb2": "8 Ta (2 at 2.81, 2 at 2.83 and 4 at 3.30 Å), 5 Nb (2 at 2.88, 2 at 2.89 and 1 at 3.27 Å) and 1 Au at 3.25 Å", "Nb3": "8 Ta (2 at 2.78, 2 at 2.85 and 4 at 3.34 Å), 4 Nb (2 at 2.88, 1 at 3.24 and 1 at 3.28 Å) and 2 Au at 2.89 Å", "Au": "8 Ta (4 at 2.87 and 4 at 3.33 Å) and 6 Nb (4 at 2.89 and 2 at 3.25 Å)"}, "lowest_mixture_of_other_formulas": [{"formula": "Ta", "space_group": "P-42_1m", "share_of_atoms": 0.467, "formation_energy_eV_per_atom": -0.01, "lies_below_the_elements_reference": true, "structure_is_from": "the Materials Project"}, {"formula": "TaNb12Au3", "space_group": "Pmmm", "share_of_atoms": 0.4, "formation_energy_eV_per_atom": -0.121, "structure_is_by_analogy": true}, {"formula": "TaNb14Au", "space_group": "P4/mmm", "share_of_atoms": 0.133, "formation_energy_eV_per_atom": -0.057, "structure_is_from": "Alexandria"}], "energy_above_that_mixture_meV_per_atom": 35}, "notes_on_the_results": {"notes": ["No lower state came from starting with parallel or opposed spins."]}, "run_times": {"relaxation_and_ground_state": ["The learned potential PET-MAD, first guess at the structure, which DFT may not use (12 atoms): 8 s on 4 vCPUs (AMD EPYC).", "Our DFT code, r²SCAN single point, 18 runs (12 atoms): from 13 s (144 k-points, light settings) to 37 s (144 k-points, spin-polarised, light settings) on 4 vCPUs (AMD EPYC), summing to 7.3 min.", "Our DFT code, r²SCAN single point, 3 runs: from 12 s (12 atoms, 540 k-points) to 19 s (24 atoms, 72 k-points, spin-polarised, light settings) on 16 vCPUs (AMD EPYC), summing to 47 s.", "Our DFT code, r²SCAN relaxation, 2 runs (12 atoms): 12 s (180 k-points, 6 steps) and 19 s (540 k-points, 5 steps) on 16 vCPUs (AMD EPYC).", "Our DFT code, r²SCAN single point with band energies (12 atoms, 256 k-points, bands at 204 k-points): 17 s on 16 vCPUs (AMD EPYC).", "Our DFT code, r²SCAN single point with density of states (12 atoms, 108 k-points, 864-point k-mesh for the density of states): 10 s on 16 vCPUs (AMD EPYC).", "Our DFT code, r²SCAN+SOC single point with density of states (12 atoms, 108 k-points, 864-point k-mesh for the density of states): 38 s on 16 vCPUs (AMD EPYC).", "Together these used 68 vCPU-minutes."]}}